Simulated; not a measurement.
{"formula": "KUH2Br8", "space_group": "P-1", "property": "band gap", "method": {"name": "HSE06, without phonons or spin–orbit coupling", "program": "dft", "known_error": "We have no test on such magnets, and in our tests on four magnetic dioxides of actinides HSE06 missed the measured gap by 0.3 eV on average."}, "notes": ["Whether the gap is direct is judged in the zone of the magnetic cell, which is twice as large as the crystal's primitive cell and folds its bands.", "Spin–orbit coupling, which is left out, splits a partly filled f shell, and may change this gap markedly.", "The remaining notes are on the crystal's structure and ground state.", "A partly filled 5f shell has several states in r²SCAN, and a calculation can end in one that is up to 0.1 eV per atom above the lowest, with another gap and another ranking of the magnetic orders.", "The ground state's moments on uranium are the spins alone, without the orbital moments that spin–orbit coupling brings. The real moments on uranium, and their order, may be quite different, or they may vanish.", "r²SCAN puts the filled 5f levels of uranium too high and the empty ones too low, so the real gap may be much wider than r²SCAN's, as it was by 1.5 to 2 eV in our tests of three dioxides.", "r²SCAN+rVV10 can choose the wrong magnetic order, or give one to a crystal that really has none."], "structure": {"cell": {"a": 6.703, "b": 7.063, "c": 9.163, "alpha": 113.27, "beta": 93.62, "gamma": 103.69}, "sites": [["K", "1a", 0, 0, 0], ["U", "1b", 0, 0, 0.5], ["H", "2i", 0.4594, 0.5383, 0.8026], ["Br", "2i", 0.0617, 0.7192, 0.2176], ["Br", "2i", 0.1395, 0.7872, 0.6515], ["Br", "2i", 0.3891, 0.2538, 0.5491], ["Br", "2i", 0.5065, 0.7328, 0.951]], "relaxed_in": "r²SCAN+rVV10", "starting_structure": "a calculated one from the Alexandria database"}, "values": {"band_gap_eV": 2.95, "gap_type": "direct", "least_direct_gap_eV": 2.95, "band_gap_with_spin_orbit_eV": null}, "ground_state": {"method": "r²SCAN+rVV10", "program": "dft", "energy_above_hull_meV_per_atom": 3, "band_gap_eV": 1.64, "band_gap_with_spin_orbit_eV": 1.38, "magnetic_order": "antiferromagnetic"}, "notes_on_the_results": {"notes": ["HSE06 with spin–orbit coupling isn't set up here for magnets. The change that the coupling makes in r²SCAN+rVV10 would leave a gap of 2.69 eV, but what it does to this partly filled shell there needn't hold in HSE06."]}, "run_times": {"this_property": ["HSE06 single point with band energies, 2 runs (24 atoms, 12 k-points, bands at 8 k-points, spin-polarised): 7.0 to 14 min each on 32 vCPUs.", "PBEsol+U single point, 2 runs (24 atoms, 6 k-points, spin-polarised): 37 to 90 s each on 4 vCPUs (Intel Xeon).", "PBEsol+U search for the lowest filling of the orbitals (24 atoms, 6 k-points, spin-polarised, light settings): 6.0 min on 4 vCPUs (Intel Xeon).", "Together these used 12 vCPU-hours."]}}